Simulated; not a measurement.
{"formula": "Mg3FeSi2O8", "space_group": "Pmc2_1", "property": "dielectric response", "method": {"name": "r²SCAN+U (U = 2.5 eV on Fe) finite displacements for the vibrations and the Born charges, by forces and Berry phases, and HSE06 perturbation theory for the electronic permittivity, at 0 K, in its magnetic order", "program": "dft", "known_error": "In our tests of this method on magnetic insulators in which HSE06 gave a value, most of them with a U, the electronic permittivity was typically 5% from the measured one (12 crystals, whose mean errors reached 10%), and the static one typically 7% (15, many measured at room temperature, whose mean errors reached 21%)."}, "notes": ["Perturbation theory here doesn't take r²SCAN with spin, so the electronic permittivity is HSE06's, on the same structure.", "The indices and the reflectance, at normal incidence, hold well below the gap and above the vibrations, and the polarisability is by Clausius and Mossotti's relation. A single permittivity is a mean over directions, and the single index and the reflectance follow from the mean electronic permittivity. The principal indices are listed lowest first, and the birefringence is their spread.", "Tensors have x along a and y in the plane of a and b, and a Born tensor is that of the atom at its site's listed position, with a row for each direction of the field. An element's sites are numbered in the structure's order.", "The listed frequencies are harmonic, at Γ and transverse, with each degenerate set given once. Stability away from Γ wasn't calculated.", "The static permittivity is for a cell that keeps its shape, so it leaves out any part from a piezoelectric strain.", "The remaining notes are on the crystal's structure and ground state.", "In our tests on oxides, the gap in r²SCAN with a U missed measured ones by 0.5 eV on average, and was about as often too wide as too narrow.", "r²SCAN+U can choose the wrong magnetic order, or give one to a crystal that really has none."], "structure": {"cell": {"a": 6.029, "b": 4.757, "c": 10.269}, "sites": [["Mg", "2a", 0, 0.2418, 0], ["Mg", "4c", 0.2502, 0.2518, 0.2773], ["Fe", "2b", 0.5, 0.2691, 0.5557], ["Si", "2a", 0, 0.3212, 0.6846], ["Si", "2b", 0.5, 0.1717, 0.8714], ["O", "2a", 0, 0.018, 0.1858], ["O", "2a", 0, 0.4712, 0.8301], ["O", "2b", 0.5, 0.0195, 0.7263], ["O", "2b", 0.5, 0.4892, 0.3633], ["O", "4c", 0.2129, 0.4726, 0.6142], ["O", "4c", 0.2803, 0.0289, 0.9387]], "relaxed_in": "r²SCAN+U (U = 2.5 eV on Fe)", "starting_structure": "a calculated one from the Materials Project"}, "values": {"static_permittivity": 7.33, "electronic_permittivity": 2.86, "ionic_permittivity": 4.48, "refractive_index": 1.69, "principal_refractive_indices": [1.681, 1.69, 1.7], "birefringence": 0.019, "reflectance_below_the_gap": 0.066, "electronic_polarisability_Å3_per_formula_unit": 13.4, "static_permittivity_tensor": [[7.19, 0, 0], [0, 7.02, 0], [0, 0, 7.8]], "electronic_permittivity_tensor": [[2.86, 0, 0], [0, 2.89, 0], [0, 0, 2.83]], "born_charges_e": [{"site": "Mg1", "mean": 2.16, "tensor": [[2.19, 0, 0], [0, 2.02, 0.08], [0, 0.03, 2.26]]}, {"site": "Mg2", "mean": 2.02, "tensor": [[2.0, -0.11, 0.21], [-0.05, 2.23, -0.03], [0.27, -0.08, 1.83]]}, {"site": "Fe", "mean": 2.28, "tensor": [[2.44, 0, 0], [0, 1.96, -0.01], [0, 0.1, 2.43]]}, {"site": "Si1", "mean": 2.99, "tensor": [[3.23, 0, 0], [0, 3.01, 0.05], [0, -0.09, 2.74]]}, {"site": "Si2", "mean": 2.96, "tensor": [[2.81, 0, 0], [0, 3.23, -0.11], [0, 0.1, 2.83]]}, {"site": "O1", "mean": -1.79, "tensor": [[-1.57, 0, 0], [0, -2.36, -0.01], [0, -0.01, -1.45]]}, {"site": "O2", "mean": -1.79, "tensor": [[-1.65, 0, 0], [0, -1.67, -0.14], [0, -0.12, -2.06]]}, {"site": "O3", "mean": -1.79, "tensor": [[-1.49, 0, 0], [0, -1.67, 0.08], [0, -0.02, -2.22]]}, {"site": "O4", "mean": -1.81, "tensor": [[-1.45, 0, 0], [0, -2.39, 0.11], [0, 0.09, -1.59]]}, {"site": "O5", "mean": -1.84, "tensor": [[-2.31, 0.02, 0.39], [0.08, -1.59, 0.01], [0.3, 0.05, -1.61]]}, {"site": "O6", "mean": -1.78, "tensor": [[-1.95, -0.08, 0.21], [0, -1.69, 0.18], [0.19, 0.18, -1.7]]}], "infrared_active_frequencies_cm-1": [135, 151, 165, 180, 196, 200, 203, 204, 229, 231, 240, 261, 264, 274, 283, 289, 294, 299, 305, 306, 311, 326, 339, 341, 346, 348, 368, 386, 395, 399, 400, 404, 413, 418, 422, 449, 463, 470, 498, 501, 507, 515, 521, 534, 566, 585, 592, 597, 616, 618, 822, 831, 832, 836, 848, 859, 860, 873, 910, 956, 965, 972, 980, 985], "permittivity_that_each_adds": [0.02, 0.01, 0.01, 0.07, 0.02, 0.0, 0.05, 0.0, 0.0, 0.26, 0.06, 0.04, 0.38, 0.02, 0.33, 0.12, 0.09, 0.02, 0.01, 0.02, 0.01, 0.0, 0.29, 0.0, 0.0, 0.01, 0.27, 0.1, 0.51, 0.01, 0.05, 0.0, 0.0, 0.42, 0.0, 0.13, 0.01, 0.06, 0.07, 0.12, 0.15, 0.03, 0.01, 0.01, 0.0, 0.0, 0.08, 0.0, 0.0, 0.0, 0.01, 0.0, 0.03, 0.0, 0.03, 0.0, 0.23, 0.12, 0.0, 0.04, 0.0, 0.07, 0.05, 0.0], "other_optical_frequencies_cm-1": [85, 144, 184, 227, 242, 279, 299, 329, 352, 362, 422, 434, 469, 512, 579, 866, 901], "highest_polar_longitudinal_frequency_cm-1": 1068}, "ground_state": {"method": "r²SCAN+U", "program": "dft", "energy_above_hull_meV_per_atom": 1, "magnetic_order": "antiferromagnetic"}, "notes_on_the_results": {"notes": ["Of the 4.48 that the ions add to the mean permittivity, 0.51 comes from the vibration at 395 cm⁻¹ (kinetic energy 50% Mg and 47% O), 0.42 from that at 418 cm⁻¹ (71% Mg and 24% O) and 0.38 from that at 264 cm⁻¹ (42% O, 33% Fe and 22% Si). The lowest vibration that adds 0.1 or more is at 231 cm⁻¹ (33% Fe, 32% Mg and 30% O), and adds 0.26. The polar vibrations' mean frequency, weighted by what each adds and taken over inverse squares, is 339 cm⁻¹.", "The lowest optical vibration's kinetic energy is 42% O, 28% Mg and 20% Si, and the highest one's 54% O and 46% Si.", "For comparison, the crystal was relaxed again and calculated wholly in PBEsol, with a U of 3.5 eV on Fe. Its volume there is 0.3% larger. Its gap on the k-mesh is then 2.89 eV. That gives a mean electronic permittivity of 3.14 and a static one of 7.85, with the lowest vibration at 83 cm⁻¹. That relaxation, and any run in PBEsol with phonons or Berry phases, count in this record's times, but not in its values."]}, "run_times": {"this_property": ["r²SCAN+U finite-difference Γ-point phonons with their ground state (56 atoms, 16 k-points, spin-polarised): 3.4 h on 16 vCPUs (AMD EPYC).", "r²SCAN+U single point with Berry-phase polarisation, 39 runs (56 atoms, 3×3×3 k-mesh, spin-polarised): 4.3 to 8.5 min each on 16 vCPUs, summing to 4.1 h.", "r²SCAN+U single point with Berry-phase polarisation, 12 runs (56 atoms, 3×3×3 k-mesh, spin-polarised): 26 to 36 s each on one H100 GPU, summing to 6.6 min.", "HSE06 single point (56 atoms, 8 k-points, spin-polarised): 12 min on 16 vCPUs (AMD EPYC).", "HSE06 DFPT permittivity and Born charges with their ground state (56 atoms, 8 k-points, spin-polarised): 49 min on 32 vCPUs (AMD EPYC).", "PBEsol+U single point, 3 runs (56 atoms, spin-polarised): from 26 s (16 k-points) to 97 s (60 k-points) on 4 vCPUs (Intel Xeon 6975P-C), summing to 2.8 min.", "PBEsol+U search for the lowest filling of the orbitals (56 atoms, 8 k-points, spin-polarised, light settings): 68 s on 16 vCPUs (AMD EPYC).", "PBEsol+U relaxation (56 atoms, 16 k-points, spin-polarised, 5 steps): 19 s on 16 vCPUs (AMD EPYC).", "PBEsol+U single point with band energies (56 atoms, 60 k-points, bands at 42 k-points, spin-polarised): 97 s on 16 vCPUs (AMD EPYC).", "PBEsol+U single point with band energies (56 atoms, 60 k-points, bands at 4 k-points, spin-polarised): 3.3 min on 4 vCPUs (Intel Xeon Platinum 8488C).", "PBEsol+U DFPT Γ-point phonons, permittivity and Born charges with their ground state (56 atoms, 32 k-points, 32-point k-mesh for the field's response in a reduced basis, spin-polarised): 2.8 h on 32 vCPUs (AMD EPYC).", "Together these used 242 vCPU-hours and 6.6 min of an H100."]}}